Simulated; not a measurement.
{"property": "capture of carriers at a defect's level", "host": "wurtzite AlN", "formula": "AlN", "space_group": "P6_3mc", "defect": "B on a site of Al next to C on a site of N", "symbol": "B_Al–C_N", "level": "(+3/+2)", "series": ["Capture at the levels of B_Al–C_N in wurtzite AlN", "Capture at the (+3/+2) level of B_Al in wurtzite AlN, alone and with a neighbouring defect", "Capture at the (+3/+2) level of C_N in wurtzite AlN, alone and with a neighbouring defect"], "method": "Every value is calculated by DFT, and not measured, in our plane-wave PAW DFT code. Each is under its method's name: the screened hybrid HSE06; DD-r²SCAN, which is r²SCAN with a share of 1/ε∞ = 0.236 of unscreened exact exchange; the middle-range hybrid HISS; or plain r²SCAN, whose gap is too narrow. The cell has 160 sites, on r²SCAN's lattice, with one mean-value k-point and smooth cutoffs centred on 480 eV (HSE06 and HISS) and 510 eV (DD-r²SCAN and r²SCAN). Each charge's start came from a search of many sites, shapes and spins in r²SCAN and HSE06, on an earlier build. HSE06 relaxed those starts. To find two states that a downhill path joins, one charge's structure is then given the other charge and relaxed. Each method relaxed both states at those spins, and followed each along the line through the minima, with closed shells kept unpolarised. Lower electronic states were searched for at both minima's structures, and not at the other points. The points take a looser SCF tolerance than the default, which moved a test's energy by under 0.2 meV. Where the carrier leaves its orbital on the defect, the difference of the two curves is extended as a straight line. Levels have Kumagai and Oba's correction (Phys. Rev. B 89, 195205), and count from that method's own band edges. The ions beyond the cell are added, as a second vibration that a point charge displaces, to the relaxation energies, Huang–Rhys factors, light, barriers and cross-sections. Cross-sections follow Alkauskas, Yan and Van de Walle (Phys. Rev. B 90, 075202), on each method's anharmonic curves. All take HSE06's electron–phonon coupling with the bands within 26 meV of the edge, uncorrected for the cell's charge, and a point charge's Sommerfeld factor at HSE06's harmonic mean mass. That analysis is by our own code. There is no spin–orbit coupling, dispersion term, vibrational entropy or narrowing of the gap by vibrations.", "lab_check": {"result": "This kind missed most of the marks that were set before it was compared with measurements. Only its levels passed. The figures are HSE06's, mostly for Si, Ge and GaN, and no gate oxide or silicon nitride was checked.", "levels": "Passed in HSE06 and DD-r²SCAN, and missed in the other two. 55 of 57 were found, and missed by 0.13 eV on average (10% of the gap), and by up to 0.67. DD-r²SCAN's missed by 0.13, HISS's by 0.18 and r²SCAN's by 0.28. Differences within a host missed by 0.14 eV, which is 90% of their mean size, though those over 0.2 eV had the right sign in 93% of pairs. The only three in oxides (Ga₂O₃ and ZnO) were all about 0.4 eV too shallow (34 to 71% of their depth). HSE06's gaps of GaN and AlN are 8% too narrow, and the other hybrids' 5 to 16% too wide. Oxides' gaps may be further off.", "relaxation_energies": "Missed. 20 were too large by 0.17 eV on average (53% of the measured mean), as an offset and not a factor, and the other hybrids' were larger still. In GaN about 0.07 eV of that comes from how the measured ones are defined. Changes within a host were good to 28%, and those over 0.1 eV had the right sign in 96% of pairs. Ten phonon energies were 37% too low, largely as they leave out the ions beyond the cell.", "light": "Missed. All 16 energies were too low, by 0.45 eV on average (17%; DD-r²SCAN's missed by 12% and HISS's by 11%) and by up to 1.3 in ZnO, though changes over 0.2 eV within a host all had the right sign. Ten widths in GaN were within 11% on average, but their order was unreliable.", "cross_sections": "Missed badly. 30 of 44 got a value. The 16 that release under three times their relaxation energy were off by a median factor of 10, and by up to 10⁵. The other 14 were off by a median factor of about 6,000, and by up to 10¹⁰ or more, nearly all too low, as were all 7 at attractive centres.", "barriers": "Missed. The cross-sections' own had a value for only 11, which missed by 0.02 eV on average, or as much as their size. Of the 16 classical barriers on the curves, 8 were under 0.1 eV, and the rest were 0.12 to 2.3 eV. So a high barrier or a small cross-section here doesn't show that the real capture is slow."}, "known_error": "A random sample, of 69 levels of 25 defects, was repeated in HSE06 in a cell about twice as large, at one k-point. In gaps over 2 eV the levels moved by 0.3% of the gap on average, the relaxation energies by 1.5% of their mean and the barriers by 5% of theirs. In narrower gaps those were 1.3%, 7% and 27%, the last mostly in a few cases. Cross-sections typically moved under twofold, but at worst by over 10⁵ (in Ge). By the later, fuller set of those repeats, about one in nine distances between the minima, and one in seven Huang–Rhys factors, moved by 10% or more. Searching 26 crossings in all coordinates changed their barriers by about 20% of their mean, and lowered 5 by over 0.1 eV. In a small cell, VASP's HSE06 repeated 172 sums of the two relaxation energies to 0.3% of their mean in the wider gaps, and to 0.5% in the narrower. In one more it ended in another electronic state, and was 55% higher. A barrier that rests on an extended curve is rough. Searching 61 defects again, with three times the random moves, found a lower state at 7 of their 183 stable charges (4%).", "definitions": "Q is the mass-weighted distance along the straight line from the higher charge's minimum (x = 0) to the lower's (x = 1). A charge's relaxation energy is its energy at the other's structure above its own minimum. Its phonon energy is from the cell's curvature along Q about that minimum, and its Huang–Rhys factor counts the phonons in its relaxation. A barrier on the curves is the least classical energy at which the two states meet, with the carrier at its band's edge. Tunnelling or a crossing off the line can make a real activation energy far lower, and a repulsive centre's field adds to it. Marcus's is (released − λ)²/4λ, for the mean relaxation energy λ, where the two are within twofold. A capture is inverted if it releases more than the final charge's relaxation energy. Light's energies are vertical ones, between the level and that band's edge. They're given where they lie in the gap and both charges keep the carrier on the defect, and don't show that it glows. A width is at half height, for a Gaussian. It takes one vibration along the line for all those in the cell, and so is narrower than they would give wherever soft and stiff ones both take part. A cross-section is for direct capture by many phonons alone, into one final structure, and is the coefficient over √(3kT/m), with the density-of-states mass. It leaves out capture through excited or hydrogen-like states, other vibrations, Auger capture and light, so a real one can be far larger. The carrier is taken to be in its band, though many oxides trap holes by themselves. A host's atom between the sites, with an empty site beside it, has sometimes just swung aside by about 1 Å, with its bonds whole. A small v is a vacancy.", "notes_with_values_in_HSE06_unless_they_name_another_method": ["Some of these results are doubtful; see the notes after them."], "band_gap_eV": {"HSE06": 5.59, "DD-r²SCAN": 6.65, "HISS": 6.62, "r²SCAN": 4.91}, "level_above_valence_band_eV": {"HSE06": 0.98, "DD-r²SCAN": 1.38, "HISS": 1.42, "r²SCAN": 0.34}, "distance_between_the_minima_u½Å": {"HSE06": 1.91, "DD-r²SCAN": 1.95, "HISS": 1.98, "r²SCAN": 1.87}, "longest_move_of_an_atom_Å": {"HSE06": 0.32, "DD-r²SCAN": 0.33, "HISS": 0.33, "r²SCAN": 0.33}, "part_of_each_relaxation_energy_from_ions_beyond_the_cell_eV": 0.2, "states": [{"charge": 3, "net_spin_μB": 0, "structure_in_HSE06": "One B lies 0.61 Å from a 4-fold site of Al, with 2 N at 1.48 Å and 1 C at 1.52 Å. One C lies 0.91 Å from a 4-fold site of Al, with 1 N at 1.34 Å and 1 B at 1.52 Å. A 4-fold site of N is empty, 2.27 Å from the B and 1.60 Å from the C. Those two atoms are 1.52 Å apart. Of the host's other atoms, these have drawn together: Al–N from 3.08 to 2.22 Å.", "relaxation_energy_eV": {"HSE06": 1.26, "DD-r²SCAN": 1.35, "HISS": 1.43, "r²SCAN": 1.13}, "phonon_energy_meV": {"HSE06": 50, "DD-r²SCAN": 52, "HISS": 52, "r²SCAN": 50}, "Huang_Rhys_factor": {"HSE06": 23.0, "DD-r²SCAN": 24.0, "HISS": 26.0, "r²SCAN": 20.0}}, {"charge": 2, "net_spin_μB": 1, "structure_in_HSE06": "One B lies 0.51 Å from a 4-fold site of Al, with 2 N at 1.50 Å and 1 C at 1.54 Å. One C lies between the sites, with 1 N at 1.53 Å, 1 B at 1.54 Å and 2 Al at 2.33 Å. A 4-fold site of N is empty, 2.15 Å from the B and 1.30 Å from the C. Those two atoms are 1.54 Å apart. Of the host's other atoms, these have drawn together: Al–N from 3.08 to 2.23 Å.", "relaxation_energy_eV": {"HSE06": 1.23, "DD-r²SCAN": 1.29, "HISS": 1.33, "r²SCAN": 1.18}, "phonon_energy_meV": {"HSE06": 51, "DD-r²SCAN": 52, "HISS": 52, "r²SCAN": 51}, "Huang_Rhys_factor": {"HSE06": 22.0, "DD-r²SCAN": 23.0, "HISS": 24.0, "r²SCAN": 21.0}}], "electron_capture": {"reaction": "B_Al–C_N(+3) + e⁻ → B_Al–C_N(+2)", "centre": "attractive", "energy_released_eV": {"HSE06": 4.61, "DD-r²SCAN": 5.27, "HISS": 5.19, "r²SCAN": 4.56}, "barrier_rests_on_an_extended_curve_in": "HSE06 and r²SCAN", "barrier_on_the_curves_eV": {"HSE06": "over 2.5", "DD-r²SCAN": "over 2.5", "HISS": "over 2.5", "r²SCAN": "over 2.5"}, "Marcus's_barrier_eV": {"HSE06": 2.29, "DD-r²SCAN": "over 2.5", "HISS": "over 2.5", "r²SCAN": "over 2.5"}, "emitted_light_eV": {"HSE06": 3.39, "DD-r²SCAN": 3.98, "HISS": 3.86, "r²SCAN": 3.38}, "its_width_at_0_K_eV": {"HSE06": 0.61, "DD-r²SCAN": 0.62, "HISS": 0.63, "r²SCAN": 0.6}, "absorbed_light_that_frees_the_carrier_eV": {"DD-r²SCAN": 6.62}, "doubts_on_the_cross_section": "In HSE06 the capture releases over three times its relaxation energy, where one vibration gives far too little, and other routes usually take over. An attractive centre often captures much faster through its hydrogen-like states.", "direct_multiphonon_cross_section_at_300_K_cm²": {"HSE06": "under 1e-24", "DD-r²SCAN": "under 1e-24", "HISS": "under 1e-24", "r²SCAN": "under 1e-24"}, "in_HSE06": {"coupling_eV_per_u½Å": 0.006, "coupling_taken_at": "B_Al–C_N(+2)", "Sommerfeld_factor_at_300_K": 33.0}}, "hole_capture": {"reaction": "B_Al–C_N(+2) + h⁺ → B_Al–C_N(+3)", "centre": "repulsive", "energy_released_eV": {"HSE06": 0.98, "DD-r²SCAN": 1.38, "HISS": 1.42, "r²SCAN": 0.34}, "barrier_on_the_curves_eV": {"HSE06": 0.02, "DD-r²SCAN": 0.0, "HISS": 0.0}, "Marcus's_barrier_eV": {"HSE06": 0.01, "DD-r²SCAN": 0.0, "HISS": 0.0, "r²SCAN": 0.14}, "absorbed_light_that_frees_the_carrier_eV": {"HSE06": 2.21, "DD-r²SCAN": 2.67, "HISS": 2.76, "r²SCAN": 1.53}, "doubts_on_the_cross_section": "The coupling along the line is very weak, as it is where symmetry forbids it, so other vibrations, or a band just past the edge, may carry the capture. A point charge overstates the repulsion of so heavy or weakly screened a carrier.", "direct_multiphonon_cross_section_at_300_K_cm²": {"HSE06": 7.4e-23, "DD-r²SCAN": 1.3e-22, "HISS": 1.3e-22, "r²SCAN": "under 1e-24"}, "its_range_among_the_hybrids_in_decades": 0.2, "in_HSE06": {"coupling_eV_per_u½Å": 0.0019, "coupling_taken_at": "B_Al–C_N(+3)", "Sommerfeld_factor_at_300_K": 4.3e-06, "coefficient_at_300_K_cm³_per_s": 6.9e-16, "cross_section_cm²": {"150 K": 1.9e-24, "450 K": 4e-22}, "its_activation_energy_near_300_K_eV": 0.12}}, "agreement_between_methods": {"the_level_lies": {"in the gap's lower half": "HSE06, DD-r²SCAN, HISS and r²SCAN"}, "the_lower_barrier_on_the_curves_is": {"the hole's": "HSE06, DD-r²SCAN, HISS and r²SCAN"}, "the_electron's_capture_is": {"inverted": "HSE06, DD-r²SCAN, HISS and r²SCAN"}, "the_hole's_capture_is": {"not inverted": "HSE06, HISS and r²SCAN", "inverted": "DD-r²SCAN"}, "range_of_λ_among_the_hybrids_as_percent_of_its_mean": 10}, "atoms_in_HSE06": {"orbital_that_takes_the_carrier": "By Löwdin's projections at x = 0.5 and one k-point, which can make like atoms differ, it has 53% on C1 (mostly p) and 12% on N1 (mostly p), and 2% on the half of the atoms that is furthest from the defect.", "bonds_and_near_distances_that_change_most_Å_from_+3_to_+2": ["Al2–C1 2.701 → 2.331", "Al1–C1 2.664 → 2.329", "N1–C1 1.336 → 1.529", "N1–Al5 2.100 → 2.019", "N1–Al4 2.088 → 2.012", "N4–Al2 1.841 → 1.889"], "columns": "atom | place at x = 0, in Å from the defect's middle | move to x = 1, in Å | moments at x = 0 and 1, in μB | Bader charges likewise", "nearest_atoms": ["B1 | -0.99 0.57 -0.26 | 0.10 -0.06 0.01 | 0.00 0.03 | 2.21 2.19", "C1 | 0.03 -0.01 0.71 | 0.23 -0.15 -0.17 | 0.00 0.51 | -0.56 -1.31", "N1 | -0.35 0.20 1.98 | -0.01 0.00 -0.07 | 0.00 0.09 | -1.89 -1.88", "N2 | -2.09 -0.38 -0.53 | 0.01 0.00 0.03 | 0.00 0.02 | -2.39 -2.41", "N3 | -0.72 1.99 -0.53 | 0.01 -0.02 0.03 | 0.00 0.02 | -2.38 -2.41", "Al1 | 2.62 0.40 0.27 | -0.12 -0.01 0.02 | 0.00 0.06 | 2.40 2.43", "Al2 | 0.97 -2.50 0.27 | -0.05 0.13 0.02 | 0.00 0.06 | 2.40 2.43", "Al3 | 1.15 -0.66 2.75 | -0.05 0.03 -0.03 | 0.00 0.02 | 2.49 2.49", "Al4 | -2.17 -0.58 2.64 | 0.09 0.01 -0.06 | 0.00 0.02 | 2.48 2.48", "Al5 | -0.58 2.18 2.64 | 0.04 -0.08 -0.06 | 0.00 0.02 | 2.48 2.48", "N4 | 2.50 -3.22 -0.45 | -0.04 0.04 0.02 | 0.00 0.00 | -2.47 -2.47"]}, "curves_in_HSE06": {"columns": "x | Q in u½Å | the cell's energy in eV above its own minimum, of B_Al–C_N(+3) | of B_Al–C_N(+2). Brackets mark a point that the curve leaves out, as one charge's electrons are changing their state there or before it, and a dash one that wasn't obtained.", "points": ["-1.59 | -3.04 | 2.554 | –", "-1.14 | -2.18 | 1.381 | (4.157)", "-0.74 | -1.41 | 0.595 | 2.905", "-0.36 | -0.68 | 0.141 | 1.833", "0.00 | 0.00 | 0.000 | 1.027", "0.25 | 0.48 | 0.069 | 0.591", "0.50 | 0.95 | 0.272 | 0.270", "0.75 | 1.43 | 0.605 | 0.069", "1.00 | 1.91 | 1.058 | 0.000", "1.36 | 2.59 | 1.893 | 0.153", "1.70 | 3.25 | (2.841) | 0.618", "2.04 | 3.89 | (3.785) | 1.418", "2.38 | 4.55 | – | 2.609"]}, "host_crystal": {"primitive_cell_Å": ["3.1071 0.0000 0.0000", "-1.5536 2.6908 0.0000", "0.0000 0.0000 4.9789"], "supercell_matrix": [[-4, 0, 0], [1, -2, 2], [2, 5, 0]], "nearest_image_Å": 12.4, "means_over_directions_in_r²SCAN": {"optical_permittivity": 4.24, "static_permittivity": 8.23, "mean_longitudinal_optical_phonon_meV": 113}, "masses_of_one_band_and_valley_in_HSE06": {"electron": {"density_of_states": 0.3, "harmonic_mean": 0.3}, "hole": {"density_of_states": 1.6, "harmonic_mean": 0.64}}}, "notes_on_the_results": {"notes_with_values_in_HSE06_unless_they_name_another_method": ["In B_Al–C_N(+2), C has left its site."]}, "run_times": ["HSE06 relaxation and search for lower electronic states in our DFT code, 3 runs (160 atoms): 17 to 23 s each on one H100.", "HSE06 in our DFT code: both charges' relaxations, the points of both curves, and the searches for lower electronic states (160 atoms): 130 s on one H100.", "HSE06 relaxation of the perfect supercell, and band edges in the primitive cell, in our DFT code (160 atoms): 16 s on one H200.", "HSE06 electron–phonon couplings with the band edges in our DFT code (160 atoms): 78 s on one H100.", "DD-r²SCAN in our DFT code: both charges' relaxations, the points of both curves, and the searches for lower electronic states (160 atoms): 145 s on one H100.", "DD-r²SCAN relaxation of the perfect supercell, and band edges in the primitive cell, in our DFT code (160 atoms): 17 s on one H200.", "HISS in our DFT code: both charges' relaxations, the points of both curves, and the searches for lower electronic states (160 atoms): 272 s on one H100.", "HISS relaxation of the perfect supercell, and band edges in the primitive cell, in our DFT code (160 atoms): 34 s on one H200.", "r²SCAN in our DFT code: both charges' relaxations, the points of both curves, and the searches for lower electronic states (160 atoms): 493 s on 32 vCPUs (Intel Xeon 6975P-C).", "r²SCAN relaxation of the perfect supercell, and band edges in the primitive cell, in our DFT code (160 atoms): 12 s on one H200."]}